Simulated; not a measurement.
{"formula": "Zr2CoAu", "space_group": "P4/mmm", "property": "Bader charges", "method": {"name": "r²SCAN, with Bader's analysis of the density", "program": "our DFT code", "known_error": "In our tests on over 100 crystals, our DFT code's and VASP's mean charges of an element differed by 0.01 e in the median, and by about 0.3 e at most, in perchlorates, where our DFT code's match a calculation with all the electrons."}, "notes": ["A Bader charge is not an oxidation state: in a salt it's usually smaller, and in an alloy it also counts how the atoms share the space.", "Our own script averages the atoms' charges, and gives any maximum of the density on a bond between two like atoms of a non-metal or metalloid to those atoms.", "Electrons between the atoms, as in an electride, count as an atom's unless the density has a maximum there.", "The values leave out spin–orbit coupling.", "The remaining notes are on the crystal's structure and ground state.", "r²SCAN puts the magnetic metals Cr, Fe and Co too low in energy beside many of their compounds, so one that has been made can seem unstable, most of all where that element is among its competing phases.", "r²SCAN can give a metal moments that are too large, or that the real one lacks, and can choose the wrong order."], "values": {"mean_charges_e": {"Zr": 1.39, "Co": -1.31, "Au": -1.47}, "mean_basin_volumes_Å3": {"Zr": 14.9, "Co": 18.8, "Au": 24.6}}, "structure": {"cell": {"a": 3.233, "c": 6.993}, "sites": [["Zr", "2g", 0, 0, 0.2283], ["Co", "1c", 0.5, 0.5, 0], ["Au", "1d", 0.5, 0.5, 0.5]], "relaxed_in": "r²SCAN", "starting_structure": "a calculated one from the Alexandria database"}, "ground_state": {"method": "r²SCAN", "program": "our DFT code", "energy_above_hull_meV_per_atom": 57, "magnetic_order": "antiferromagnetic"}, "notes_on_the_results": {"notes": ["The remaining notes are on the crystal's structure and ground state.", "The crystal's relaxation began in space group P2/m with 4 atoms in the primitive cell, and ended within 0.03 Å of the higher symmetry of space group P4/mmm."]}, "run_times": {"this_property": ["Our DFT code, r²SCAN single point with Bader charges (8 atoms, 1,452 k-points, spin-polarised): 30 s on 16 vCPUs (Intel Xeon)."]}}